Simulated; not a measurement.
{"formula": "PdAs", "space_group": "Pnma", "property": "Bader charges", "method": {"name": "r²SCAN, with Bader's analysis of the density", "program": "our DFT code", "known_error": "In our tests on over 100 crystals, our DFT code's and VASP's mean charges of an element differed by 0.01 e in the median, and by about 0.3 e at most, in perchlorates, where our DFT code's match a calculation with all the electrons."}, "notes": ["A Bader charge is not an oxidation state: in a salt it's usually smaller, and in an alloy it also counts how the atoms share the space.", "Our own script averages the atoms' charges, and gives any maximum of the density on a bond between two like atoms of a non-metal or metalloid to those atoms.", "Electrons between the atoms, as in an electride, count as an atom's unless the density has a maximum there."], "caution": "The crystal's structure or ground state is in some doubt; see the notes after the results.", "structure": {"cell": {"a": 5.665, "b": 3.81, "c": 6.411}, "sites": [["Pd", "4c", 0.0119, 0.25, 0.2202], ["As", "4c", 0.2187, 0.25, 0.5843]], "relaxed_in": "r²SCAN", "starting_structure": "a calculated one from the Alexandria database"}, "values": {"mean_charges_e": {"Pd": -0.06, "As": 0.06}, "mean_basin_volumes_Å3": {"Pd": 16.5, "As": 18.1}}, "ground_state": {"method": "r²SCAN", "program": "our DFT code", "energy_above_hull_meV_per_atom": 65, "magnetic_order": "none"}, "notes_on_the_results": {"notes": ["The remaining notes are on the crystal's structure and ground state.", "Another structure of this formula, one built by analogy with a form of NiAs, in space group Cmc2_1, lies 12 meV per atom below the crystal."]}, "run_times": {"this_property": ["Our DFT code, r²SCAN single point with Bader charges (8 atoms, 648 k-points): 48 s on 4 vCPUs (Intel Xeon)."]}}